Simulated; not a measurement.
{"material": "monolayer MoSSe (S side down) on HfTe₂", "family": "contacts to monolayer semiconductors", "design": {"channel": "S-down-MoSSe", "contact": "HfTe2", "face": null}, "system": "monolayer MoSSe (S side down) on HfTe₂", "channel": "MoSSe (S side down)", "contact": "HfTe₂", "contact_structure": "1T", "contact_face": "(0001)", "method": "One unstrained sheet on a slab of the contact, relaxed in r²SCAN+rVV10 by our DFT code, with 0.1 eV of Gaussian smearing, from a structure that the learned potential PET-MAD had chosen and relaxed. The free sheet's HSE06 band edges, with spin–orbit shifts from r²SCAN in VASP, are placed by the electrostatic potential at the sheet's innermost atoms. The values are the cells' weighted mean.", "check_against_measurements": {"summary": "Against published spectra of 18 monolayers on clean conductors (such as those of Bruix et al.), hole barriers were 0.20 eV off (root mean square, and 0.64 at worst), and the change from one channel to another 0.13 eV off, while three monolayer transistors' electron barriers (Xing et al. and Liu et al.) were 0.16 to 0.63 eV under the calculated ones. The change from one contact to another is much less sure: in those spectra it was 0.23 eV off, no better than predicting no change (0.20), and in devices, mostly of thicker flakes that were calculated as one sheet, it was 0.34 eV off against 0.42, a gain that rests on one laboratory's series, with only 5 of 14 large calculated changes measured at half their size or more. One more measured contact gave no result, as its relaxation didn't settle. A later comparison, with one spectrum each of MoSSe, WSSe, PtTe₂, phosphorene, arsenene and PbI₂ (such as that of Sakano et al.), was worse: their hole barriers were 0.38 eV off (0.73 for phosphorene), and a change of channel 0.41 eV, against 0.73 for predicting none. Beyond those, only the dichalcogenides of Mo and W, PtSe₂, InSe and GaSe were compared. The other properties, the metallic compounds and most of the other contacts weren't.", "properties": {"electron barrier": {"bar": "missed, with an error of 0.23 eV in a change of contact in spectra, against 0.20 for predicting no change, though it met the bar in devices and, over all the spectra, for a change of channel", "least_change_taken_as_resolved": "0.45 eV"}, "hole barrier": {"bar": "missed, with an error of 0.23 eV in a change of contact in spectra, against 0.20 for predicting no change, though it met the bar in devices and, over all the spectra, for a change of channel", "least_change_taken_as_resolved": "0.45 eV"}}, "failed": {"a barrier's change between two contacts, against spectra": "an error in a change of 0.23 eV, against a bar of 0.40 and 0.20 for predicting no change, though it beat that against devices"}}, "limits": "This is an ideal, clean and static contact to an undoped sheet, unlike a metal that is evaporated straight onto one. The free sheet's edges are moved rigidly, which leaves out the contact's screening of the gap and the mixing of their states. Barriers read from transistors can be far lower. Only pure Fe, Co and Ni have spin, and no charge density wave is looked for, though a contact's free top layer can relax into one. The sheet can shift one thin slab's work function by up to about 0.3 eV.", "notes": ["its edges are moved with the potential at its middle, so once carriers enter a band that lies on one side, the barriers can be off by about 0.3 eV"], "definitions": "The electron barrier is the sheet's conduction edge less the Fermi level, and the hole barrier the Fermi level less its valence edge. The spacing is between the two facing planes of atoms. The work of separation parts the two without letting either relax.", "free_sheet": {"structure": "Janus 2H", "lattice_A": [3.237, 3.237], "ionisation_energy_eV": 6.376, "electron_affinity_eV": 4.429}, "values": {"electron_barrier_eV": 0.51, "hole_barrier_eV": 1.438, "work_function_of_slab_underside_eV": 4.884, "vacuum_level_change_on_adding_sheet_eV": -0.679, "rigid_work_of_separation_J_per_m2": 0.266, "spacing_between_outer_planes_A": 3.487}, "cells": [{"contact_thickness": "2 layers", "contact_strains": [-0.0215, -0.0215], "area_A2": 117.94, "weight": 0.532, "values": {"electron_barrier_eV": 0.457, "hole_barrier_eV": 1.491, "work_function_of_slab_underside_eV": 4.821, "vacuum_level_change_on_adding_sheet_eV": -0.67, "rigid_work_of_separation_J_per_m2": 0.272, "spacing_between_outer_planes_A": 3.491}, "largest_force_eV_per_A": 0.018, "structure_from_learned_potential": {"cell_A": [[-3.237, 11.212, 0.0], [-8.092, -8.409, 0.0], [0.0, 0.0, 31.396]], "symbols": ["Mo", "S", "Se", "Mo", "S", "Se", "Mo", "S", "Se", "Mo", "S", "Se", "Mo", "S", "Se", "Mo", "S", "Se", "Mo", "S", "Se", "Mo", "S", "Se", "Mo", "S", "Se", "Mo", "S", "Se", "Mo", "S", "Se", "Mo", "S", "Se", "Mo", "S", "Se", "Te", "Te", "Te", "Te", "Te", "Te", "Te", "Te", "Te", "Hf", "Hf", "Hf", "Hf", "Hf", "Hf", "Hf", "Hf", "Hf", "Te", "Te", "Te", "Te", "Te", "Te", "Te", "Te", "Te", "Te", "Te", "Te", "Te", "Te", "Te", "Te", "Te", "Te", "Hf", "Hf", "Hf", "Hf", "Hf", "Hf", "Hf", "Hf", "Hf", "Te", "Te", "Te", "Te", "Te", "Te", "Te", "Te", "Te"], "positions_A": [[-9.138, 3.515, 22.723], [-9.144, 5.377, 21.193], [-9.14, 5.391, 24.396], [-10.761, 6.316, 22.706], [-10.758, 8.179, 21.166], [-10.758, 8.193, 24.376], [-12.375, 9.121, 22.69], [-12.366, 10.999, 21.171], [-12.372, 10.985, 24.38], [-7.524, 6.319, 22.704], [-7.525, 8.182, 21.164], [-7.522, 8.193, 24.375], [-9.141, 9.122, 22.69], [-9.139, 10.997, 21.162], [-9.132, 10.989, 24.374], [-10.754, 11.927, 22.702], [-10.76, 13.805, 21.19], [-10.748, 13.792, 24.394], [-5.902, 9.118, 22.69], [-5.892, 10.987, 21.163], [-5.906, 10.985, 24.375], [-7.518, 11.924, 22.689], [-7.524, 13.798, 21.164], [-7.515, 13.792, 24.374], [-9.138, 14.732, 22.702], [-9.149, 16.601, 21.171], [-9.134, 16.601, 24.38], [-2.661, 9.119, 22.703], [-2.652, 10.991, 21.192], [-2.669, 10.984, 24.395], [-4.282, 11.919, 22.705], [-4.278, 13.782, 21.175], [-4.29, 13.793, 24.383], [-5.902, 14.726, 22.69], [-5.9, 16.596, 21.158], [-5.902, 16.596, 24.37], [-7.52, 17.53, 22.689], [-7.511, 19.402, 21.164], [-7.523, 19.395, 24.375], [-2.163, 7.478, 17.597], [-4.843, 4.673, 17.597], [-1.072, 3.755, 17.595], [-7.553, 1.863, 17.596], [-3.774, 0.945, 17.605], [-0.005, 0.015, 17.594], [-6.469, -1.865, 17.605], [-5.926, 8.415, 17.606], [-8.614, 5.613, 17.593], [-2.692, 5.294, 15.807], [-5.395, 2.487, 15.817], [-1.619, 1.565, 15.815], [-8.09, -0.322, 15.817], [-4.31, -1.246, 15.825], [-3.773, 9.036, 15.816], [-7.001, -4.051, 15.816], [-6.459, 6.229, 15.815], [-9.166, 3.424, 15.818], [-8.622, -2.492, 14.018], [-3.238, 3.116, 14.018], [-7.547, -6.226, 14.023], [-5.93, 0.309, 14.026], [-2.158, -0.616, 14.025], [-9.705, 1.248, 14.024], [-4.845, -3.42, 14.025], [-4.31, 6.86, 14.017], [-7.009, 4.051, 14.023], [-2.158, 7.475, 10.574], [-4.855, 4.672, 10.574], [-1.079, 3.737, 10.574], [-7.552, 1.869, 10.574], [-3.776, 0.934, 10.574], [0.0, 0.0, 10.574], [-6.473, -1.869, 10.574], [-5.934, 8.409, 10.574], [-8.631, 5.606, 10.574], [-2.697, 5.295, 8.789], [-5.394, 2.492, 8.789], [-1.618, 1.557, 8.789], [-8.092, -0.311, 8.789], [-4.316, -1.246, 8.789], [-3.776, 9.032, 8.789], [-7.013, -4.049, 8.789], [-6.473, 6.229, 8.789], [-9.17, 3.426, 8.789], [-8.631, -2.492, 7.0], [-3.237, 3.114, 7.0], [-7.552, -6.229, 7.0], [-5.934, 0.311, 7.0], [-2.158, -0.623, 7.0], [-9.71, 1.246, 7.0], [-4.855, -3.426, 7.0], [-4.316, 6.852, 7.0], [-7.013, 4.049, 7.0]]}, "structure_after_dft": {"cell_A": [[-3.237, 11.212, 0.0], [-8.092, -8.409, 0.0], [0.0, 0.0, 31.396]], "symbols": ["Mo", "S", "Se", "Mo", "S", "Se", "Mo", "S", "Se", "Mo", "S", "Se", "Mo", "S", "Se", "Mo", "S", "Se", "Mo", "S", "Se", "Mo", "S", "Se", "Mo", "S", "Se", "Mo", "S", "Se", "Mo", "S", "Se", "Mo", "S", "Se", "Mo", "S", "Se", "Te", "Te", "Te", "Te", "Te", "Te", "Te", "Te", "Te", "Hf", "Hf", "Hf", "Hf", "Hf", "Hf", "Hf", "Hf", "Hf", "Te", "Te", "Te", "Te", "Te", "Te", "Te", "Te", "Te", "Te", "Te", "Te", "Te", "Te", "Te", "Te", "Te", "Te", "Hf", "Hf", "Hf", "Hf", "Hf", "Hf", "Hf", "Hf", "Hf", "Te", "Te", "Te", "Te", "Te", "Te", "Te", "Te", "Te"], "positions_A": [[-9.134, 3.518, 22.624], [-9.145, 5.377, 21.098], [-9.139, 5.395, 24.305], [-10.758, 6.319, 22.604], [-10.759, 8.18, 21.064], [-10.756, 8.197, 24.28], [-12.372, 9.125, 22.584], [-12.364, 11.002, 21.071], [-12.367, 10.988, 24.284], [-7.524, 6.322, 22.601], [-7.525, 8.183, 21.061], [-7.521, 8.197, 24.278], [-9.139, 9.125, 22.582], [-9.137, 11.0, 21.058], [-9.128, 10.992, 24.275], [-10.749, 11.933, 22.597], [-10.758, 13.811, 21.092], [-10.743, 13.794, 24.301], [-5.899, 9.12, 22.582], [-5.888, 10.988, 21.061], [-5.904, 10.985, 24.277], [-7.514, 11.928, 22.58], [-7.52, 13.802, 21.061], [-7.511, 13.793, 24.278], [-9.134, 14.735, 22.599], [-9.149, 16.603, 21.072], [-9.132, 16.604, 24.286], [-2.658, 9.121, 22.6], [-2.647, 10.992, 21.096], [-2.666, 10.984, 24.304], [-4.277, 11.92, 22.602], [-4.275, 13.781, 21.076], [-4.288, 13.794, 24.289], [-5.898, 14.728, 22.585], [-5.899, 16.597, 21.056], [-5.899, 16.599, 24.273], [-7.518, 17.533, 22.584], [-7.508, 19.403, 21.062], [-7.521, 19.397, 24.279], [-2.164, 7.469, 17.581], [-4.845, 4.668, 17.58], [-1.078, 3.75, 17.579], [-7.554, 1.856, 17.574], [-3.779, 0.937, 17.59], [-0.009, 0.007, 17.572], [-6.47, -1.87, 17.589], [-5.928, 8.411, 17.587], [-8.617, 5.609, 17.57], [-2.696, 5.296, 15.788], [-5.394, 2.49, 15.798], [-1.622, 1.565, 15.798], [-8.093, -0.318, 15.797], [-4.313, -1.244, 15.805], [-3.776, 9.034, 15.796], [-7.008, -4.046, 15.798], [-6.464, 6.231, 15.796], [-9.169, 3.426, 15.8], [-8.627, -2.493, 14.013], [-3.239, 3.114, 14.014], [-7.551, -6.227, 14.02], [-5.932, 0.308, 14.021], [-2.159, -0.619, 14.021], [-9.708, 1.246, 14.019], [-4.85, -3.422, 14.02], [-4.313, 6.856, 14.011], [-7.011, 4.049, 14.019], [-2.158, 7.475, 10.732], [-4.855, 4.672, 10.732], [-1.079, 3.737, 10.732], [-7.552, 1.869, 10.732], [-3.776, 0.934, 10.732], [0.0, 0.0, 10.732], [-6.473, -1.869, 10.732], [-5.934, 8.409, 10.732], [-8.631, 5.606, 10.732], [-2.697, 5.295, 8.954], [-5.394, 2.492, 8.954], [-1.618, 1.557, 8.954], [-8.092, -0.311, 8.954], [-4.316, -1.246, 8.954], [-3.776, 9.032, 8.954], [-7.013, -4.049, 8.954], [-6.473, 6.229, 8.954], [-9.17, 3.426, 8.954], [-8.631, -2.492, 7.169], [-3.237, 3.114, 7.169], [-7.552, -6.229, 7.169], [-5.934, 0.311, 7.169], [-2.158, -0.623, 7.169], [-9.71, 1.246, 7.169], [-4.855, -3.426, 7.169], [-4.316, 6.852, 7.169], [-7.013, 4.049, 7.169]]}}, {"contact_thickness": "2 layers", "contact_strains": [0.0244, 0.0244], "area_A2": 172.38, "weight": 0.468, "values": {"electron_barrier_eV": 0.57, "hole_barrier_eV": 1.378, "work_function_of_slab_underside_eV": 4.955, "vacuum_level_change_on_adding_sheet_eV": -0.69, "rigid_work_of_separation_J_per_m2": 0.258, "spacing_between_outer_planes_A": 3.482}, "largest_force_eV_per_A": 0.016, "structure_from_learned_potential": {"cell_A": [[-1.618, -14.015, 0.0], [11.328, -8.409, 0.0], [0.0, 0.0, 31.005]], "symbols": ["Mo", "S", "Se", "Mo", "S", "Se", "Mo", "S", "Se", "Mo", "S", "Se", "Mo", "S", "Se", "Mo", "S", "Se", "Mo", "S", "Se", "Mo", "S", "Se", "Mo", "S", "Se", "Mo", "S", "Se", "Mo", "S", "Se", "Mo", "S", "Se", "Mo", "S", "Se", "Mo", "S", "Se", "Mo", "S", "Se", "Mo", "S", "Se", "Mo", "S", "Se", "Mo", "S", "Se", "Mo", "S", "Se", "Te", "Te", "Te", "Te", "Te", "Te", "Te", "Te", "Te", "Te", "Te", "Te", "Hf", "Hf", "Hf", "Hf", "Hf", "Hf", "Hf", "Hf", "Hf", "Hf", "Hf", "Hf", "Te", "Te", "Te", "Te", "Te", "Te", "Te", "Te", "Te", "Te", "Te", "Te", "Te", "Te", "Te", "Te", "Te", "Te", "Te", "Te", "Te", "Te", "Te", "Te", "Hf", "Hf", "Hf", "Hf", "Hf", "Hf", "Hf", "Hf", "Hf", "Hf", "Hf", "Hf", "Te", "Te", "Te", "Te", "Te", "Te", "Te", "Te", "Te", "Te", "Te", "Te"], "positions_A": [[4.048, -28.526, 22.269], [4.054, -26.662, 20.734], [4.041, -26.652, 23.944], [2.428, -25.719, 22.255], [2.412, -23.841, 20.735], [2.441, -23.855, 23.944], [0.808, -22.912, 22.287], [0.787, -21.041, 20.768], [0.825, -21.046, 23.974], [8.903, -31.323, 22.315], [8.902, -29.457, 20.799], [8.901, -29.456, 24.005], [7.284, -28.526, 22.313], [7.289, -26.677, 20.767], [7.275, -26.64, 23.973], [5.664, -25.723, 22.267], [5.664, -23.861, 20.723], [5.664, -23.844, 23.933], [4.045, -22.915, 22.249], [4.038, -21.04, 20.723], [4.052, -21.05, 23.934], [2.425, -20.112, 22.267], [2.418, -18.246, 20.734], [2.431, -18.241, 23.943], [0.805, -17.31, 22.268], [0.804, -15.447, 20.724], [0.812, -15.434, 23.936], [10.516, -28.522, 22.312], [10.507, -26.671, 20.767], [10.524, -26.638, 23.974], [8.898, -25.722, 22.284], [8.902, -23.867, 20.734], [8.898, -23.838, 23.942], [7.282, -22.918, 22.249], [7.296, -21.041, 20.724], [7.277, -21.052, 23.935], [5.666, -20.114, 22.25], [5.681, -18.236, 20.735], [5.654, -18.254, 23.944], [4.046, -17.312, 22.255], [4.057, -15.443, 20.725], [4.039, -15.444, 23.936], [2.428, -14.508, 22.246], [2.425, -12.628, 20.725], [2.434, -12.644, 23.937], [0.811, -11.701, 22.27], [0.801, -9.814, 20.77], [0.821, -9.847, 23.977], [10.519, -22.916, 22.255], [10.524, -21.035, 20.736], [10.521, -21.053, 23.945], [8.904, -20.112, 22.27], [8.92, -18.227, 20.77], [8.894, -18.258, 23.976], [7.286, -17.312, 22.287], [7.306, -15.445, 20.769], [7.268, -15.445, 23.975], [0.012, 0.004, 17.206], [-0.795, -7.007, 17.188], [1.639, -3.734, 17.2], [0.823, -10.753, 17.199], [3.258, -7.484, 17.199], [5.674, -4.207, 17.207], [2.442, -14.482, 17.21], [4.874, -11.213, 17.206], [7.296, -7.94, 17.207], [6.481, -14.944, 17.198], [8.919, -11.667, 17.198], [8.094, -18.688, 17.198], [1.906, -1.395, 15.51], [1.099, -8.417, 15.508], [3.521, -5.145, 15.508], [2.72, -12.153, 15.51], [5.147, -8.885, 15.506], [7.558, -5.608, 15.505], [4.324, -15.887, 15.51], [6.765, -12.613, 15.507], [9.19, -9.336, 15.506], [8.37, -16.352, 15.508], [10.81, -13.075, 15.508], [9.992, -20.086, 15.508], [0.555, -13.078, 13.808], [1.364, -6.074, 13.806], [2.171, -16.818, 13.808], [2.984, -9.814, 13.807], [5.407, -6.542, 13.804], [6.214, -17.282, 13.806], [4.601, -13.548, 13.808], [7.031, -10.276, 13.804], [7.835, -21.018, 13.804], [8.648, -14.013, 13.806], [11.077, -10.74, 13.806], [10.263, -17.751, 13.807], [0.0, 0.0, 10.404], [-0.809, -7.008, 10.404], [1.618, -3.737, 10.404], [0.809, -10.745, 10.404], [3.237, -7.475, 10.404], [5.664, -4.204, 10.404], [2.428, -14.482, 10.404], [4.855, -11.212, 10.404], [7.282, -7.942, 10.404], [6.473, -14.95, 10.404], [8.901, -11.679, 10.404], [8.092, -18.687, 10.404], [1.888, -1.402, 8.704], [1.079, -8.409, 8.704], [3.506, -5.139, 8.704], [2.697, -12.146, 8.704], [5.125, -8.876, 8.704], [7.552, -5.606, 8.704], [4.316, -15.884, 8.704], [6.743, -12.614, 8.704], [9.17, -9.343, 8.704], [8.361, -16.351, 8.704], [10.789, -13.081, 8.704], [9.98, -20.088, 8.704], [0.539, -13.081, 7.0], [1.349, -6.073, 7.0], [2.158, -16.818, 7.0], [2.967, -9.811, 7.0], [5.394, -6.54, 7.0], [6.204, -17.285, 7.0], [4.585, -13.548, 7.0], [7.013, -10.278, 7.0], [7.822, -21.023, 7.0], [8.631, -14.015, 7.0], [11.059, -10.745, 7.0], [10.249, -17.752, 7.0]]}, "structure_after_dft": {"cell_A": [[-1.618, -14.015, 0.0], [11.328, -8.409, 0.0], [0.0, 0.0, 31.005]], "symbols": ["Mo", "S", "Se", "Mo", "S", "Se", "Mo", "S", "Se", "Mo", "S", "Se", "Mo", "S", "Se", "Mo", "S", "Se", "Mo", "S", "Se", "Mo", "S", "Se", "Mo", "S", "Se", "Mo", "S", "Se", "Mo", "S", "Se", "Mo", "S", "Se", "Mo", "S", "Se", "Mo", "S", "Se", "Mo", "S", "Se", "Mo", "S", "Se", "Mo", "S", "Se", "Mo", "S", "Se", "Mo", "S", "Se", "Te", "Te", "Te", "Te", "Te", "Te", "Te", "Te", "Te", "Te", "Te", "Te", "Hf", "Hf", "Hf", "Hf", "Hf", "Hf", "Hf", "Hf", "Hf", "Hf", "Hf", "Hf", "Te", "Te", "Te", "Te", "Te", "Te", "Te", "Te", "Te", "Te", "Te", "Te", "Te", "Te", "Te", "Te", "Te", "Te", "Te", "Te", "Te", "Te", "Te", "Te", "Hf", "Hf", "Hf", "Hf", "Hf", "Hf", "Hf", "Hf", "Hf", "Hf", "Hf", "Hf", "Te", "Te", "Te", "Te", "Te", "Te", "Te", "Te", "Te", "Te", "Te", "Te"], "positions_A": [[4.052, -28.525, 22.2], [4.058, -26.662, 20.668], [4.042, -26.652, 23.884], [2.433, -25.716, 22.184], [2.413, -23.837, 20.67], [2.447, -23.855, 23.886], [0.812, -22.908, 22.225], [0.784, -21.037, 20.711], [0.831, -21.044, 23.923], [8.906, -31.321, 22.259], [8.904, -29.455, 20.752], [8.903, -29.454, 23.958], [7.285, -28.524, 22.257], [7.292, -26.68, 20.709], [7.274, -26.635, 23.921], [5.667, -25.722, 22.2], [5.666, -23.861, 20.658], [5.666, -23.841, 23.873], [4.048, -22.913, 22.18], [4.037, -21.038, 20.659], [4.055, -21.048, 23.874], [2.425, -20.109, 22.202], [2.416, -18.246, 20.669], [2.433, -18.236, 23.884], [0.806, -17.308, 22.2], [0.804, -15.447, 20.657], [0.814, -15.429, 23.873], [10.518, -28.518, 22.258], [10.504, -26.673, 20.71], [10.526, -26.63, 23.921], [8.899, -25.719, 22.222], [8.902, -23.868, 20.669], [8.901, -23.831, 23.884], [7.285, -22.915, 22.179], [7.297, -21.038, 20.659], [7.279, -21.05, 23.874], [5.668, -20.111, 22.18], [5.685, -18.234, 20.67], [5.653, -18.253, 23.885], [4.047, -17.31, 22.183], [4.06, -15.442, 20.657], [4.038, -15.442, 23.872], [2.43, -14.505, 22.174], [2.427, -12.624, 20.658], [2.439, -12.644, 23.874], [0.815, -11.696, 22.202], [0.803, -9.807, 20.712], [0.828, -9.847, 23.924], [10.52, -22.912, 22.183], [10.526, -21.03, 20.67], [10.525, -21.052, 23.886], [8.908, -20.108, 22.202], [8.925, -18.223, 20.712], [8.894, -18.26, 23.924], [7.29, -17.311, 22.224], [7.312, -15.445, 20.71], [7.265, -15.446, 23.922], [0.006, 0.003, 17.206], [-0.803, -7.006, 17.185], [1.638, -3.728, 17.199], [0.816, -10.76, 17.198], [3.256, -7.484, 17.199], [5.668, -4.204, 17.206], [2.434, -14.482, 17.208], [4.863, -11.214, 17.206], [7.288, -7.942, 17.21], [6.466, -14.941, 17.198], [8.909, -11.662, 17.199], [8.082, -18.692, 17.198], [1.896, -1.394, 15.498], [1.09, -8.416, 15.504], [3.514, -5.142, 15.501], [2.708, -12.151, 15.498], [5.138, -8.882, 15.5], [7.548, -5.608, 15.5], [4.314, -15.885, 15.498], [6.752, -12.609, 15.501], [9.178, -9.333, 15.5], [8.358, -16.35, 15.504], [10.799, -13.071, 15.504], [9.981, -20.088, 15.501], [0.545, -13.079, 13.796], [1.356, -6.074, 13.804], [2.163, -16.818, 13.796], [2.975, -9.813, 13.798], [5.4, -6.543, 13.795], [6.206, -17.285, 13.798], [4.592, -13.547, 13.796], [7.021, -10.276, 13.795], [7.825, -21.02, 13.795], [8.638, -14.012, 13.803], [11.066, -10.741, 13.798], [10.253, -17.752, 13.804], [0.0, 0.0, 10.515], [-0.809, -7.008, 10.515], [1.618, -3.737, 10.515], [0.809, -10.745, 10.515], [3.237, -7.475, 10.515], [5.664, -4.204, 10.515], [2.428, -14.482, 10.515], [4.855, -11.212, 10.515], [7.282, -7.942, 10.515], [6.473, -14.95, 10.515], [8.901, -11.679, 10.515], [8.092, -18.687, 10.515], [1.888, -1.402, 8.814], [1.079, -8.409, 8.814], [3.506, -5.139, 8.814], [2.697, -12.146, 8.814], [5.125, -8.876, 8.814], [7.552, -5.606, 8.814], [4.316, -15.884, 8.814], [6.743, -12.614, 8.814], [9.17, -9.343, 8.814], [8.361, -16.351, 8.814], [10.789, -13.081, 8.814], [9.98, -20.088, 8.814], [0.539, -13.081, 7.11], [1.349, -6.073, 7.11], [2.158, -16.818, 7.11], [2.967, -9.811, 7.11], [5.394, -6.54, 7.11], [6.204, -17.285, 7.11], [4.585, -13.548, 7.11], [7.013, -10.278, 7.11], [7.822, -21.023, 7.11], [8.631, -14.015, 7.11], [11.059, -10.745, 7.11], [10.249, -17.752, 7.11]]}}], "notes_on_the_results": {"notes": ["the sheet is polar, so its ionisation energy and affinity are those of the side that faces the contact; on the free sheet's far side the vacuum level differs from that side's by −0.74 eV, in r²SCAN"]}, "run_times": ["starting structure from the learned potential PET-MAD, 2 runs (93 to 129 atoms): 34 to 43 s each on 16 vCPUs (AMD EPYC).", "r²SCAN+rVV10 relaxation in our DFT code (93 atoms): 1,490 s on 16 vCPUs (AMD EPYC).", "r²SCAN+rVV10 single point in our DFT code, 2 runs (93 to 129 atoms): 127 to 303 s each on 60 vCPUs (AMD EPYC).", "r²SCAN+rVV10 single points on the whole and its two parts in our DFT code (93 atoms): 441 s on 16 vCPUs (Intel Xeon).", "r²SCAN+rVV10 relaxation in our DFT code (129 atoms): 1,060 s on 60 vCPUs (AMD EPYC).", "r²SCAN+rVV10 single points on the whole and its two parts in our DFT code (129 atoms): 276 s on 60 vCPUs (AMD EPYC)."]}